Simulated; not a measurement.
{"formula": "Au5Sb3", "space_group": "P4/mmm", "property": "Mössbauer parameters", "of": {"nucleus": "197Au"}, "method": {"name": "r²SCAN", "program": "dft", "known_error": "Those of linear gold(I) were 11 to 38% too small, and those of square-planar gold(III) up to 1.9 mm/s off, most of all where the measured one is near zero."}, "notes": ["Spin–orbit coupling is left out, which can move the gradients at and beside Au and Sb. In our tests it moved some heavy elements' by next to nothing, and Bi's in Bi₂Se₃ by over half."], "values": {"sites": {"Au1": {"isomer_shift_mm_per_s": null, "quadrupole_splitting_mm_per_s": -1.04, "Vzz_1e21_V_per_m2": -9.83, "asymmetry": 0, "Vzz_axis": "along c (towards a neighbouring Au)"}, "Au2": {"isomer_shift_mm_per_s": null, "quadrupole_splitting_mm_per_s": -0.43, "Vzz_1e21_V_per_m2": -4.08, "asymmetry": 0.15, "Vzz_axis": "at right angles to c (towards a neighbouring Sb)"}}}, "structure": {"cell": {"a": 7.731, "c": 2.961}, "sites": [["Au", "1a", 0, 0, 0], ["Au", "4k", 0.2347, 0.2347, 0.5], ["Sb", "1d", 0.5, 0.5, 0.5], ["Sb", "2e", 0, 0.5, 0.5]], "relaxed_in": "r²SCAN", "starting_structure": "a calculated one from the Alexandria database"}, "ground_state": {"method": "r²SCAN", "program": "dft", "energy_above_hull_meV_per_atom": 87, "magnetic_order": "none"}, "notes_on_the_results": {"notes": ["The parameters are for atoms at rest. Velocities are for the γ ray of 77.3 keV. The splitting has the sign of eQVzz, for the ground level's tabulated quadrupole moment Q of +547 mb (Stone, IAEA, INDC(NDS)-0833, 2021). A site's number counts its element's sites in the structure's order.", "At Au1 the isomer shift comes out as −0.25 mm/s.", "At Au2 the isomer shift comes out as +2.44 mm/s.", "By Löwdin's projections in the DFT code, Au1's d orbitals hold 9.79 electrons, and dxy + dx²−y² − (dxz + dyz)/2 − dz² is +0.02, with z along the axis of Vzz; Au2's d orbitals hold 9.70 electrons, and dxy + dx²−y² − (dxz + dyz)/2 − dz² is +0.10, with z along the axis of Vzz. These counts move charge from anions to cations, so they compare only between sites with like neighbours, and to about 0.03 electron. A positive imbalance makes Vzz more positive, but uneven p orbitals, which aren't counted, often outweigh it.", "The isomer shift is against a source in Pt, from the density at the nucleus by a straight line that is fitted to the measured shifts of 12 sites. It misses those by nearly a fifth of their range, so the shift isn't given as a value.", "The remaining notes are on the crystal's structure and ground state.", "The crystal's relaxation began in space group Pmm2 with 8 atoms in the primitive cell, and ended within 0.03 Å of the higher symmetry of space group P4/mmm."]}, "run_times": {"this_property": ["r²SCAN single point with electric field gradients (8 atoms, 2,268 k-points): 1.9 min on 4 vCPUs (Intel Xeon).", "r²SCAN single point with electric field gradients on a coarser k-mesh as a check (8 atoms, 1,078 k-points): 2.0 min on 4 vCPUs (Intel Xeon).", "r²SCAN single point (8 atoms, 500 k-points): 37 s on 4 vCPUs (AMD EPYC).", "Together these used 18 vCPU-minutes."]}}